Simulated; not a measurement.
{"formula": "Rb4PoS", "space_group": "R-3m", "property": "Bader charges", "method": {"name": "r²SCAN+rVV10, with Bader's analysis of the density", "program": "our DFT code", "known_error": "In our tests on over 100 crystals, our DFT code's and VASP's mean charges of an element differed by 0.01 e in the median, and by about 0.3 e at most, in perchlorates, where our DFT code's match a calculation with all the electrons."}, "notes": ["A Bader charge is not an oxidation state: in a salt it's usually smaller, and in an alloy it also counts how the atoms share the space.", "Our own script averages the atoms' charges, and gives any maximum of the density on a bond between two like atoms of a non-metal or metalloid to those atoms.", "The values leave out spin–orbit coupling.", "The remaining notes are on the crystal's structure and ground state.", "Nearly all the compounds of Po from which the hull is built are copies of like elements' compounds, so a missing competing phase is likelier than usual.", "Without spin–orbit coupling, the gap in r²SCAN+rVV10 of a compound of Pb, Bi or Po can be far wider than the real one, as it is in PbTe and Bi₂Te₃.", "With spin–orbit coupling a gap in r²SCAN+rVV10 is usually too narrow, so it needn't be nearer the real one than the gap without."], "structure": {"cell": {"a": 5.781, "c": 28.379}, "sites": [["Rb", "6c", 0, 0, 0.1329], ["Rb", "6c", 0, 0, 0.3836], ["Po", "3a", 0, 0, 0], ["S", "3b", 0, 0, 0.5]], "relaxed_in": "r²SCAN+rVV10", "starting_structure": "a guess, made by putting other elements into another crystal's structure, with its cell estimated from like compounds, by learned potentials and a fit to DFT's volumes"}, "values": {"mean_charges_e": {"Rb": 0.76, "Po": -1.47, "S": -1.56}, "mean_basin_volumes_Å3": {"Rb": 32.4, "Po": 72.3, "S": 49.4}}, "ground_state": {"method": "r²SCAN+rVV10", "program": "our DFT code", "energy_above_hull_meV_per_atom": 30, "magnetic_order": "none"}, "notes_on_the_results": {"notes": ["The basins leave out 8% of the cell, where the density is under 0.001 electrons per bohr³."]}, "run_times": {"this_property": ["Our DFT code, r²SCAN+rVV10 single point with Bader charges (6 atoms, 196 k-points): 27 s on 4 vCPUs (Intel Xeon)."]}}